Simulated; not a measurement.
{"formula": "Zn3In2Se6", "space_group": "R3", "property": "dielectric response", "method": {"name": "r²SCAN perturbation theory for the field, and r²SCAN+rVV10 finite displacements for the vibrations, at 0 K", "program": "dft", "known_error": "In our tests against measurements, in r²SCAN, electronic permittivities of main-group and closed-shell compounds were typically 4% too high (65 crystals), and static ones under 20 were 4% off (85, mostly measured at room temperature)."}, "notes": ["In our tests on crystals that have gaps under 1.5 eV and no Pb or Bi, the electronic permittivity was up to 40% off.", "The indices and the reflectance, at normal incidence, hold well below the gap and above the vibrations, and the polarisability is by Clausius and Mossotti's relation. A single permittivity is a mean over directions, and the single index and the reflectance follow from the mean electronic permittivity. The principal indices are listed lowest first, and the birefringence is their spread.", "Tensors have x along a and y in the plane of a and b, and a Born tensor is that of the atom at its site's listed position, with a row for each direction of the field. An element's sites are numbered in the structure's order.", "The listed frequencies are harmonic, at Γ and transverse, with each degenerate set given once. Stability away from Γ wasn't calculated.", "The static permittivity is for a cell that keeps its shape, so it leaves out any part from a piezoelectric strain.", "The remaining notes are on the crystal's structure and ground state.", "The gap in r²SCAN+rVV10 is typically 20 to 30% too narrow, by our tests."], "caution": "Some of these results are doubtful; see the notes after them.", "structure": {"cell": {"a": 6.956, "c": 19.848}, "sites": [["Zn", "9b", 0.0016, 0.3139, 0], ["In", "3a", 0, 0, 0.1632], ["In", "3a", 0, 0, 0.4964], ["Se", "3a", 0, 0, 0.2957], ["Se", "3a", 0, 0, 0.6279], ["Se", "3a", 0, 0, 0.9503], ["Se", "9b", 0.0363, 0.3699, 0.456]], "relaxed_in": "r²SCAN+rVV10", "starting_structure": "a calculated one, made by putting other elements into a structure from the Materials Project or the Crystallography Open Database and relaxing it with the learned potential PET-OMat"}, "values": {"static_permittivity": 10.2, "electronic_permittivity": 6.7, "ionic_permittivity": 3.48, "refractive_index": 2.59, "principal_refractive_indices": [2.588, 2.588, 2.59], "birefringence": 0.002, "reflectance_below_the_gap": 0.196, "electronic_polarisability_Å3_per_formula_unit": 43.4, "static_permittivity_tensor": [[9.73, 0, 0], [0, 9.73, 0], [0, 0, 11.1]], "electronic_permittivity_tensor": [[6.7, 0, 0], [0, 6.7, 0], [0, 0, 6.71]], "born_charges_e": [{"site": "Zn", "mean": 2.02, "tensor": [[2.02, -0.03, 0.25], [-0.05, 2.02, 0.07], [0.07, -0.25, 2.01]]}, {"site": "In1", "mean": 2.78, "tensor": [[2.68, 0.48, 0], [-0.48, 2.68, 0], [0, 0, 2.97]]}, {"site": "In2", "mean": 2.79, "tensor": [[2.68, -0.48, 0], [0.48, 2.68, 0], [0, 0, 3.03]]}, {"site": "Se1", "mean": -2.1, "tensor": [[-2.01, 0, 0], [0, -2.01, 0], [0, 0, -2.29]]}, {"site": "Se2", "mean": -2.15, "tensor": [[-2.07, 0.03, 0], [-0.03, -2.07, 0], [0, 0, -2.32]]}, {"site": "Se3", "mean": -1.79, "tensor": [[-2.06, -0.04, 0], [0.04, -2.06, 0], [0, 0, -1.24]]}, {"site": "Se4", "mean": -1.86, "tensor": [[-2.08, 0.58, 0.2], [0.58, -1.43, 0.43], [0.18, 0.31, -2.06]]}], "infrared_active_frequencies_cm-1": [46, 58, 66, 71, 85, 95, 133, 153, 168, 175, 178, 185, 193, 195, 200, 208, 208, 222, 231, 238], "permittivity_that_each_adds": [0.02, 0.03, 0.08, 0.42, 0.01, 0.1, 0.01, 0.05, 0.2, 0.09, 0.5, 0.48, 0.26, 0.07, 0.1, 0.53, 0.15, 0.11, 0.08, 0.21], "other_optical_frequencies_cm-1": [], "highest_polar_longitudinal_frequency_cm-1": 251}, "ground_state": {"method": "r²SCAN+rVV10", "program": "dft", "energy_above_hull_meV_per_atom": 19, "magnetic_order": "none"}, "notes_on_the_results": {"notes": ["The least direct gap is only 1.39 eV in r²SCAN+rVV10, whose gaps are usually too narrow, so the electronic permittivity and the figures that grow with it may be too large. In our tests r²SCAN's ε∞ was 7% above measurement in GaAs, but 29% in Cu₂O, whose band edge has d states.", "Of the 3.48 that the ions add to the mean permittivity, 0.53 comes from the vibration at 208 cm⁻¹ (kinetic energy 56% Se and 43% In), 0.50 from that at 178 cm⁻¹ (67% Se and 30% Zn) and 0.48 from that at 185 cm⁻¹ (73% Se and 17% Zn). The lowest vibration that adds 0.1 or more is at 71 cm⁻¹ (59% Se, 23% In and 18% Zn), and adds 0.42. The polar vibrations' mean frequency, weighted by what each adds and taken over inverse squares, is 134 cm⁻¹. That leaves out those under 66 cm⁻¹, which together add only 0.05.", "The lowest optical vibration's kinetic energy is 47% Se, 26% Zn and 26% In, and the highest one's 50% Se and 49% Zn."]}, "run_times": {"this_property": ["r²SCAN+rVV10 finite-difference Γ-point phonons with their ground state (11 atoms, 98 k-points): 2.8 min on 16 vCPUs (AMD EPYC).", "r²SCAN DFPT permittivity and Born charges with their ground state (11 atoms, 98 k-points, further k-points of its own for the field's response): 61 s on 16 vCPUs (AMD EPYC).", "Together these used 62 vCPU-minutes."]}}